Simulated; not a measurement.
{"material": "amorphous SiO₂/largely crystalline HfO₂ with an oxide layer of 75% Ac and 25% Ga", "family": "dipole layers between amorphous silica and largely crystalline hafnia", "design": {"dopant": "Ac", "codopant": "Ga", "share": 25}, "added_cations_1e14_per_cm2": {"Ac": 5.44, "Ga": 1.81}, "method": "Learned potentials made this structure. NEP89 quenched the two films, and PET-MAD relaxed them, and then, with every mass set to 25 u, melted the middle of the stack at 5000 K, held it at 3200 K for 4.5 ps, cooled it to 1400 K in 9 ps and then to 100 K, and relaxed it. r²SCAN at 500 eV (PAW, Γ point, dipole correction) then relaxed it for up to 12 steps, towards 0.12 eV/Å. Atoms tagged 0 stayed where the potentials put them, and those tagged 2 moved as one body. The undoped stacks' and crystalline oxides' values were calculated beforehand in the DFT code, with the same PAW files. A threshold shift is the vacuum step of a blank, which is the same stack with a layer of HfO₂, less this stack's.", "check_against_measurements": "This method missed its check: for six elements, differences between mean shifts were 0.32 V off, where 0.25 was allowed and predicting no change gives 0.44. That supports a large change's direction, and not its size. The other quantities are unchecked. No measured shift was compared for Ac. No measured shift was compared for Ga.", "limits": "There is no silicon channel, gate metal or fixed charge, and the layer was put at the interface by hand. The potentials have no explicit long-range electrostatics. PET-MAD's energies favour large dipoles more than r²SCAN's do, so it probably exaggerates differences between layers. The slab's free faces can set its gap. The melt's height is fixed by an assumed volume for each oxide, which the added thickness mostly repeats.", "note": "This is one small glass. Its step scatters from glass to glass by 0.6 to 1.2 V, depending on the layer, so only the mean of many is a prediction. A state's shares are as the DFT code divides it among the atoms, and another division would give other shares.", "zero_of_the_shifts": "The blank only adds HfO₂ to HfO₂, which should shift nothing, yet its vacuum step lies 0.26 ± 0.05 V from that of the stack with no layer, for an unknown cause. So the zero of these shifts is unsure by about that much, and those from the blank were mostly more negative than the measured ones.", "threshold_shift_of_all_cells_V": {"mean": -0.491, "standard_error": 0.072, "cells": 126, "mean_from_the_stack_with_no_layer": -0.238}, "r2SCAN": {"vacuum_step_hafnia_less_silica_eV": -1.078, "slab_gap_eV": 3.854, "highest_filled_state_shares": {"O": 0.95, "Si": 0.0, "Hf": 0.04, "Ac": 0.0, "Ga": 0.0}, "lowest_empty_state_shares": {"O": 0.41, "Si": 0.0, "Hf": 0.58, "Ac": 0.01, "Ga": 0.0}, "threshold_shift_V": -0.218, "largest_force_left_eV_per_angstrom": 0.108, "dopants": {"Ac": {"effective_coordination_number": 6.18, "oxygen_bond_angstrom": 2.563, "share_of_its_oxygens_on_Si": 0.45, "share_of_its_oxygens_on_Hf": 0.67}, "Ga": {"effective_coordination_number": 3.88, "oxygen_bond_angstrom": 1.856, "share_of_its_oxygens_on_Si": 0.62, "share_of_its_oxygens_on_Hf": 0.25}}, "Si_O_Si_bridges": 39, "oxygens_on_one_Si": 18, "O_O_bonds": 0}, "structure_from_the_learned_potentials": {"cell_angstrom": [10.5, 10.5, 29.0], "elements": "O O Si O O O O Si O O O Si O O O Si O Si Si O O O O O O O Si O Si Si O O O Si O O Si O Si O Si O O O O Si O O Si O Si O O O O Si O O Si O O Si Si O O Si Si O Si Si O O O O Hf O O O O O O O O O Hf Hf O Hf Hf O O Hf O Hf O O O Hf O Hf Hf O O O O O O Hf Hf O O O Hf Hf O O Hf O Hf O O Hf O O O Hf O O O O Hf Hf O Hf O O O Hf O O O O Hf Hf Ac Ga O Ac O O O O Ac O Ac O O Ga O Ac O Ac O O", "tags": "10001001100001100100101100100110101011111001100111110011100001001111001122121112221222121112211211212121222122111212121122221221111222112111212111111111111111111111", "positions_angstrom": [[6.474, 9.182, 9.782], [10.329, 9.98, 5.317], [3.38, 1.358, 6.02], [6.757, 5.049, 8.214], [0.707, 9.274, 9.839], [6.169, 8.656, 5.517], [4.841, 9.188, 7.699], [8.858, 6.233, 11.177], [4.779, 6.156, 9.616], [3.032, 5.545, 5.092], [8.821, 7.913, 5.393], [7.364, 7.682, 6.06], [7.902, 3.769, 6.245], [8.308, 7.314, 10.077], [2.842, 2.138, 10.129], [0.332, 0.782, 6.135], [10.494, 8.426, 7.425], [4.05, 2.098, 9.06], [10.331, 9.633, 8.514], [9.469, 2.91, 8.241], [9.134, 4.787, 10.39], [4.723, 3.605, 8.841], [4.665, 7.35, 14.874], [4.953, 0.752, 9.55], [10.488, 4.592, 6.537], [1.016, 7.548, 5.126], [10.092, 3.76, 9.557], [3.54, 8.05, 5.754], [9.413, 3.357, 6.68], [4.067, 7.16, 10.713], [2.31, 3.64, 12.214], [0.295, 0.471, 7.739], [0.29, 2.721, 10.601], [10.304, 8.426, 5.795], [2.495, 6.781, 10.903], [1.853, 0.997, 5.7], [1.426, 8.847, 14.402], [10.339, 6.783, 11.637], [6.413, 3.715, 12.24], [0.482, 10.18, 14.275], [1.75, 2.444, 11.286], [9.912, 2.078, 5.813], [6.963, 6.157, 5.757], [6.418, 4.336, 10.734], [0.83, 4.676, 9.008], [3.625, 4.202, 5.858], [1.872, 6.428, 7.257], [4.903, 7.076, 12.071], [7.774, 8.454, 9.096], [4.008, 8.724, 10.14], [5.664, 4.811, 9.395], [1.618, 1.192, 12.359], [3.558, 1.579, 7.627], [3.666, 2.724, 5.168], [7.91, 3.449, 12.819], [4.986, 9.632, 9.229], [9.956, 4.503, 14.301], [4.324, 0.111, 5.553], [2.386, 6.914, 5.774], [5.187, 4.408, 6.225], [7.48, 7.823, 7.66], [6.208, 4.545, 16.59], [4.714, 9.126, 6.098], [2.556, 3.998, 7.081], [1.744, 8.364, 12.877], [8.999, 3.196, 14.006], [0.735, 1.202, 13.766], [5.697, 2.253, 12.196], [6.7, 4.818, 6.602], [1.29, 4.928, 7.493], [2.728, 9.315, 15.337], [8.779, 9.722, 8.984], [6.385, 5.733, 23.844], [1.135, 8.487, 22.083], [5.041, 1.619, 20.085], [1.127, 5.759, 21.892], [10.166, 7.071, 20.282], [0.636, 4.357, 17.618], [2.773, 9.11, 20.305], [4.639, 8.489, 22.072], [4.638, 0.514, 21.887], [6.385, 0.483, 23.839], [8.296, 8.577, 18.844], [2.883, 5.734, 23.838], [9.888, 9.607, 22.381], [8.133, 1.77, 23.476], [7.19, 3.571, 17.535], [8.134, 7.019, 23.474], [0.845, 5.485, 19.596], [9.264, 1.813, 19.02], [4.622, 0.731, 15.965], [4.635, 1.772, 23.47], [4.634, 3.238, 22.081], [3.081, 0.117, 17.188], [6.936, 1.881, 19.868], [9.885, 8.172, 23.908], [9.849, 1.93, 13.394], [8.06, 6.975, 19.902], [6.383, 8.174, 23.895], [4.629, 8.623, 19.427], [4.635, 7.024, 23.465], [1.564, 2.06, 14.867], [6.383, 2.924, 23.905], [4.051, 0.373, 18.939], [1.131, 3.235, 22.08], [9.882, 5.73, 23.844], [8.141, 8.484, 22.083], [6.128, 6.615, 13.604], [9.88, 4.354, 22.374], [9.882, 2.922, 23.901], [6.006, 7.095, 19.787], [2.498, 4.624, 15.339], [8.102, 3.515, 19.345], [2.881, 4.355, 22.374], [9.986, 4.106, 20.239], [2.888, 8.173, 23.895], [5.017, 9.448, 14.837], [9.888, 0.481, 23.852], [6.799, 1.644, 16.16], [2.611, 4.661, 20.207], [2.882, 2.923, 23.901], [2.888, 9.606, 22.37], [8.14, 0.508, 21.896], [4.636, 5.759, 21.888], [0.982, 7.009, 18.17], [1.133, 1.77, 23.472], [2.889, 0.482, 23.837], [4.4, 3.212, 19.284], [6.537, 4.501, 20.291], [3.547, 6.871, 19.116], [8.061, 0.057, 19.385], [6.385, 4.355, 22.375], [8.131, 3.23, 22.081], [1.132, 7.021, 23.472], [10.036, 9.944, 20.223], [5.514, 3.312, 15.753], [8.132, 5.758, 21.892], [0.926, 8.617, 19.542], [2.261, 1.988, 17.454], [8.533, 5.569, 18.587], [1.13, 0.512, 21.892], [4.502, 10.384, 13.231], [6.391, 9.607, 22.37], [4.675, 5.24, 19.61], [9.529, 5.913, 16.414], [1.668, 3.347, 16.382], [7.322, 0.434, 17.583], [1.501, 5.627, 13.218], [5.498, 4.609, 13.235], [7.841, 6.218, 12.427], [4.342, 8.852, 17.437], [6.73, 0.484, 14.582], [3.142, 6.779, 16.675], [1.37, 9.954, 18.105], [0.972, 1.733, 19.59], [6.591, 8.596, 13.736], [8.357, 2.682, 15.379], [1.151, 8.07, 11.105], [6.237, 9.829, 20.239], [6.632, 0.026, 12.268], [5.113, 5.304, 17.54], [4.0, 2.45, 14.013], [0.823, 7.478, 15.109], [7.03, 5.604, 15.633]]}, "structure_after_r2SCAN": {"cell_angstrom": [10.5, 10.5, 29.0], "elements": "O O Si O O O O Si O O O Si O O O Si O Si Si O O O O O O O Si O Si Si O O O Si O O Si O Si O Si O O O O Si O O Si O Si O O O O Si O O Si O O Si Si O O Si Si O Si Si O O O O Hf O O O O O O O O O Hf Hf O Hf Hf O O Hf O Hf O O O Hf O Hf Hf O O O O O O Hf Hf O O O Hf Hf O O Hf O Hf O O Hf O O O Hf O O O O Hf Hf O Hf O O O Hf O O O O Hf Hf Ac Ga O Ac O O O O Ac O Ac O O Ga O Ac O Ac O O", "tags": "10001001100001100100101100100110101011111001100111110011100001001111001122121112221222121112211211212121222122111212121122221221111222112111212111111111111111111111", "positions_angstrom": [[6.461, 9.185, 9.772], [10.329, 9.98, 5.317], [3.38, 1.358, 6.02], [6.757, 5.049, 8.214], [0.718, 9.33, 9.817], [6.169, 8.656, 5.517], [4.841, 9.188, 7.699], [8.871, 6.248, 11.133], [4.718, 6.204, 9.435], [3.032, 5.545, 5.092], [8.821, 7.913, 5.393], [7.364, 7.682, 6.06], [7.902, 3.769, 6.245], [8.287, 7.305, 10.037], [2.808, 2.081, 10.05], [0.332, 0.782, 6.135], [10.494, 8.426, 7.425], [4.064, 2.099, 9.053], [10.331, 9.633, 8.514], [9.469, 2.91, 8.241], [9.138, 4.794, 10.361], [4.723, 3.605, 8.841], [4.626, 7.45, 14.637], [4.996, 0.774, 9.509], [10.488, 4.592, 6.537], [1.016, 7.548, 5.126], [10.082, 3.763, 9.54], [3.54, 8.05, 5.754], [9.413, 3.357, 6.68], [4.044, 7.189, 10.573], [2.285, 3.622, 12.072], [0.295, 0.471, 7.739], [0.245, 2.673, 10.537], [10.304, 8.426, 5.795], [2.484, 6.782, 10.765], [1.853, 0.997, 5.7], [1.386, 8.899, 14.214], [10.351, 6.825, 11.526], [6.369, 3.778, 12.131], [0.343, 10.159, 14.089], [1.713, 2.408, 11.19], [9.912, 2.078, 5.813], [6.963, 6.157, 5.757], [6.412, 4.494, 10.678], [0.833, 4.67, 9.001], [3.625, 4.202, 5.858], [1.872, 6.428, 7.257], [4.938, 7.074, 11.877], [7.76, 8.459, 9.091], [3.951, 8.765, 10.067], [5.622, 4.862, 9.345], [1.571, 1.163, 12.257], [3.558, 1.579, 7.627], [3.666, 2.724, 5.168], [7.869, 3.457, 12.668], [4.983, 9.658, 9.221], [9.972, 4.496, 14.088], [4.324, 0.111, 5.553], [2.386, 6.914, 5.774], [5.187, 4.408, 6.225], [7.48, 7.823, 7.66], [6.132, 4.637, 16.335], [4.714, 9.126, 6.098], [2.556, 3.998, 7.081], [1.792, 8.438, 12.715], [8.979, 3.221, 13.836], [0.638, 1.19, 13.626], [5.657, 2.329, 11.991], [6.7, 4.818, 6.602], [1.29, 4.928, 7.493], [2.659, 9.431, 15.122], [8.773, 9.722, 8.973], [6.311, 5.844, 23.533], [1.061, 8.598, 21.772], [4.968, 1.735, 19.772], [1.052, 5.87, 21.581], [10.091, 7.19, 20.011], [0.605, 4.452, 17.385], [2.696, 9.223, 20.005], [4.565, 8.6, 21.761], [4.563, 0.625, 21.576], [6.311, 0.594, 23.528], [8.241, 8.693, 18.536], [2.808, 5.845, 23.527], [9.813, 9.718, 22.07], [8.059, 1.881, 23.166], [7.121, 3.7, 17.288], [8.06, 7.13, 23.163], [0.773, 5.598, 19.297], [9.152, 1.929, 18.688], [4.581, 0.85, 15.716], [4.561, 1.882, 23.159], [4.559, 3.348, 21.77], [3.018, 0.223, 16.9], [6.864, 2.005, 19.65], [9.81, 8.282, 23.598], [9.747, 1.894, 13.218], [8.002, 7.105, 19.6], [6.308, 8.285, 23.585], [4.566, 8.742, 19.118], [4.56, 7.135, 23.154], [1.452, 2.041, 14.733], [6.308, 3.035, 23.594], [3.99, 0.459, 18.662], [1.056, 3.346, 21.77], [9.808, 5.841, 23.533], [8.067, 8.595, 21.772], [6.119, 6.677, 13.464], [9.806, 4.464, 22.063], [9.807, 3.033, 23.59], [5.946, 7.213, 19.482], [2.502, 4.628, 15.114], [8.032, 3.629, 19.073], [2.807, 4.466, 22.063], [9.914, 4.208, 19.952], [2.814, 8.284, 23.584], [5.07, 9.517, 14.644], [9.814, 0.592, 23.542], [6.722, 1.754, 15.964], [2.542, 4.758, 19.91], [2.808, 3.034, 23.59], [2.814, 9.717, 22.059], [8.066, 0.619, 21.585], [4.562, 5.87, 21.577], [0.919, 7.131, 17.907], [1.059, 1.881, 23.162], [2.815, 0.593, 23.527], [4.372, 3.329, 18.958], [6.464, 4.63, 20.0], [3.484, 6.995, 18.837], [7.988, 0.173, 19.121], [6.311, 4.466, 22.064], [8.057, 3.341, 21.77], [1.058, 7.132, 23.162], [9.959, 10.067, 19.932], [5.45, 3.393, 15.525], [8.058, 5.869, 21.581], [0.851, 8.742, 19.236], [2.247, 2.091, 17.228], [8.493, 5.686, 18.314], [1.056, 0.623, 21.581], [4.596, 10.434, 13.034], [6.317, 9.717, 22.059], [4.612, 5.362, 19.311], [9.456, 6.038, 16.113], [1.609, 3.422, 16.159], [7.134, 0.521, 17.39], [1.549, 5.665, 13.045], [5.457, 4.665, 13.12], [7.888, 6.241, 12.396], [4.317, 8.956, 17.139], [6.774, 0.512, 14.466], [3.071, 6.88, 16.412], [1.301, 10.073, 17.816], [0.88, 1.878, 19.27], [6.65, 8.634, 13.581], [8.331, 2.75, 15.22], [1.174, 8.084, 11.008], [6.175, 9.932, 19.961], [6.837, 0.177, 12.17], [5.048, 5.426, 17.261], [3.927, 2.463, 13.79], [0.815, 7.515, 14.9], [6.96, 5.698, 15.386]]}, "run_times": ["melt and quench of 2 cells with the learned potential PET-MAD, 64 runs (164 atoms): 3,773 to 7,438 s each on 4 vCPUs (AMD EPYC).", "r²SCAN relaxation, 128 runs (164 atoms): 340 to 8,489 s each on 16 vCPUs (AMD EPYC, Intel Xeon).", "HSE06 single point, 4 runs (164 atoms): 819 to 1,460 s each on 16 vCPUs (AMD EPYC)."]}